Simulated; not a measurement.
{"material": "Fm-3m Ni(110) on P6₃/mmc MnSb(10-10)", "family": "joints between two conductors", "design": {"substrate": "MnSb", "film": "Ni", "fit": 1}, "method": "One abrupt interface between two stoichiometric slabs in vacuum, at 0 K, with the film strained to the substrate. Indices are on the axes of each space group's standard setting. Each crystal was relaxed beforehand in r²SCAN+rVV10 in VASP. The learned potential PET-MAD ranked its faces and endings, and with D3 chose the arrangement, and but for magnetic metals and some other magnets set the film's thinning and inner displacements and each slab's far face, which DFT holds as they are. r²SCAN+rVV10 in our DFT code (PAW, 480 eV, dipole correction) relaxed up to 6 Å on each side of the interface, and the same atoms of each slab alone, for up to three pairs of endings. The values are those of the pair with the highest work of separation less the cost of its two cuts, which is the potential's less what the bare slabs gain in DFT.", "check_against_measurements": {"summary": "The works were compared with published values for 30 pairs. The 6 pairs of solid elements, whose values rest on estimated surface energies, were 0.27 J/m² off (root mean square), but the 24 of a metal on a carbide, nitride or boride, mostly measured as liquid drops and then raised by 28% (the median by which the solid metals' calculated surface energies exceed their liquids' measured surface tensions), were 1.3 J/m² too high on average, and their differences hardly beat predicting none (1.15 against 1.26 J/m²). The work functions of 41 faces, nearly all of elements, were 0.31 eV off, and 0.11 eV too low on average. Works between other compounds, and the distance, are unchecked. About a fifth of the library was added after this comparison: most of its magnets, ordered alloys and semimetals, every crystal of over 24 atoms, and those with Pr, Nd or a noble gas.", "properties": {"work of separation": {"bar": "missed, with an error in a change of 1.18 J/m², against a bar of 0.45 and 1.44 for predicting no change", "least_change_taken_as_resolved": "1.45 J/m²"}, "contact potential": {"bar": "missed, with an error in a change of 0.41 eV, against a bar of 0.30 and 0.82 for predicting no change", "least_change_taken_as_resolved": "0.45 eV"}}}, "warnings": ["r²SCAN often makes a magnetic metal's moments too large, as it may MnSb's.", "Only one relative direction of the two magnets' spins was tried, with their net moments parallel.", "Nothing tests how far the two crystals would react in time, or whether this interface could be grown. Other faces, endings or oxygen contents can give very different values."], "substrate": {"formula": "MnSb", "space_group": "P6_3/mmc", "lattice_lengths_A": [4.125, 4.125, 5.763], "face": "(10-10)", "cells_in_the_ending": 1, "outer_planes_before_relaxing": "Sb, Mn₂ at 1.2 Å, Sb at 2.4 Å", "on_the_relaxed_bare_face": "each element's outermost atom lies at a depth of 0.0 Å for Sb and 1.2 Å for Mn", "bare_work_function_eV": 4.65}, "film": {"formula": "Ni", "space_group": "Fm-3m", "lattice_lengths_A": [3.469, 3.469, 3.469], "face": "(110)", "cells_in_the_ending": 1, "outer_planes_before_relaxing": "Ni, Ni at 1.2 Å, Ni at 2.5 Å", "note": "The lattice lengths are the unstrained crystal's, and the bare levels the strained film's.", "bare_work_function_eV": 4.56}, "fit": "3 cells of Ni(110) on 1 of MnSb(10-10), with [1-1-2] along [1-210], in 23.8 Å² and 46 atoms; the film is strained by −2.9% and −4.1% in the plane and +3.9% along its normal", "values": {"work_of_separation_J_per_m2": 2.89, "shortest_distance_across_A": 2.49, "contact_potential_eV": -0.09}, "standard_errors": {}, "definitions": {"work_of_separation_J_per_m2": "The energy to part the interface into two relaxed slabs, with the film still strained.", "shortest_distance_across_A": "The shortest distance between an atom of the substrate and one of the film.", "contact_potential_eV": "The film's work function less the substrate's, on the bare faces that join."}, "search": ["the learned potential PET-MAD, with D3's dispersion, relaxed 32 placings, and has a work of separation of 3.79 J/m² for this one", "MnSb ends, before relaxing and in one cell of its face, in Sb, Mn₂ at 1.2 Å, Sb at 2.4 Å", "the potential has no spin, and was given V in place of Mn", "in the search, magnetic MnSb kept its bulk's structure throughout", "in the search, ferromagnetic Ni kept its bulk's structure throughout"], "other_endings": [], "bonding": "shortest distance across 2.49 Å (Ni–Sb, the film's atom first); contacts within 1.17 times their covalent radii and 0.7 Å of both atoms' shortest: Ni–Sb 21.0 per nm² at 2.49–2.66 Å, Ni–Mn 16.8 per nm² at 2.52–2.70 Å", "magnetism": ["bulk MnSb is ferromagnetic, with 3.8 µB on Mn and 3.7 µB for each formula unit, which came lowest from 6 collinear starts in VASP's r²SCAN before it was relaxed, by 80 meV for each magnetic atom; longer and non-collinear orders weren't tried, and the real crystal's may differ", "in our DFT code's spheres, which differ from VASP's, its magnetic atoms nearest the interface have 3.7 µB on Mn, against 4.0 µB on Mn at the bare face; inside the slab they have 3.8 µB on Mn", "with spins started as in the bulk, the joined cell has 50.6 µB, and its parts 52.1"], "moments_of_the_structures_atoms_bohr_magnetons": [-0.23, 4.0, 4.0, -0.17, -0.17, 3.8, 3.8, -0.17, -0.17, 3.81, 3.81, -0.17, -0.17, 3.69, 3.69, -0.05, 0.96, 0.8, 0.77, 0.76, 0.79, 0.76, 0.78, 0.75, 0.76, 0.64, 0.96, 0.79, 0.77, 0.76, 0.78, 0.76, 0.77, 0.76, 0.68, 0.42, 0.96, 0.8, 0.77, 0.76, 0.79, 0.76, 0.78, 0.75, 0.76, 0.64], "structure": {"cell_A": [[4.125, 0.0, 0.0], [0.0, 5.763, 0.0], [0.0, 0.0, 40.32]], "symbols": "Sb Mn Mn Sb Sb Mn Mn Sb Sb Mn Mn Sb Sb Mn Mn Sb Ni Ni Ni Ni Ni Ni Ni Ni Ni Ni Ni Ni Ni Ni Ni Ni Ni Ni Ni Ni Ni Ni Ni Ni Ni Ni Ni Ni Ni Ni", "substrate_atoms": 16, "positions_from_the_learned_potential_A": [[0.0, 1.44, 7.25], [2.06, 0.0, 8.44], [2.06, 2.88, 8.44], [4.12, 4.32, 9.63], [2.06, 1.44, 10.82], [4.12, 0.0, 12.01], [4.12, 2.88, 12.01], [2.06, 4.32, 13.2], [0.0, 1.44, 14.39], [2.06, 0.0, 15.59], [2.06, 2.88, 15.59], [4.12, 4.32, 16.78], [2.06, 1.44, 17.97], [0.0, 0.0, 19.16], [0.0, 2.88, 19.16], [2.06, 4.32, 20.35], [0.69, 2.4, 33.07], [2.75, 2.4, 31.8], [0.69, 2.4, 30.52], [1.38, 0.48, 29.25], [0.69, 2.4, 27.97], [2.75, 2.4, 26.7], [0.69, 2.4, 25.43], [2.75, 2.4, 24.15], [0.69, 2.4, 22.88], [2.75, 2.4, 21.61], [2.07, 4.32, 33.07], [0.01, 4.32, 31.8], [2.07, 4.32, 30.52], [2.75, 2.4, 29.25], [2.07, 4.32, 27.97], [0.01, 4.32, 26.7], [2.07, 4.32, 25.43], [0.01, 4.32, 24.15], [2.07, 4.32, 22.88], [0.01, 4.32, 21.61], [3.44, 0.48, 33.07], [1.38, 0.48, 31.8], [3.44, 0.48, 30.52], [0.01, 4.32, 29.25], [3.44, 0.48, 27.97], [1.38, 0.48, 26.7], [3.44, 0.48, 25.43], [1.38, 0.48, 24.15], [3.44, 0.48, 22.88], [1.38, 0.48, 21.61]], "relaxed_positions_A": [[0.0, 1.44, 7.25], [2.06, 0.0, 8.44], [2.06, 2.88, 8.44], [4.12, 4.32, 9.63], [2.06, 1.44, 10.82], [4.12, 0.0, 12.01], [4.12, 2.88, 12.01], [2.06, 4.32, 13.2], [0.0, 1.44, 14.39], [2.06, -0.01, 15.58], [2.06, 2.89, 15.58], [4.12, 4.32, 16.8], [2.06, 1.44, 17.94], [-0.03, 0.1, 19.24], [0.03, 2.78, 19.23], [2.06, 4.32, 20.05], [0.69, 2.4, 32.83], [2.75, 2.4, 31.56], [0.69, 2.4, 30.29], [1.38, 0.48, 29.01], [0.69, 2.4, 27.74], [2.76, 2.4, 26.48], [0.7, 2.4, 25.21], [2.76, 2.4, 23.94], [0.72, 2.4, 22.69], [2.88, 2.28, 21.34], [2.07, 4.32, 32.83], [0.0, 4.32, 31.56], [2.07, 4.32, 30.29], [2.75, 2.4, 29.01], [2.07, 4.32, 27.74], [0.0, 4.32, 26.48], [2.07, 4.32, 25.22], [0.0, 4.32, 23.96], [2.07, 4.32, 22.71], [0.0, 4.32, 21.45], [3.44, 0.48, 32.83], [1.38, 0.48, 31.56], [3.44, 0.48, 30.29], [0.0, 4.32, 29.01], [3.44, 0.48, 27.74], [1.38, 0.48, 26.48], [3.43, 0.48, 25.21], [1.37, 0.48, 23.94], [3.42, 0.48, 22.69], [1.26, 0.59, 21.34]], "largest_force_eV_per_A": 0.053}, "run_times": ["structure search with the learned potential PET-MAD and D3 (46 atoms): 55 s on 16 vCPUs (Intel Xeon).", "r²SCAN+rVV10 relaxation of a slab in our DFT code, 3 runs (16 to 46 atoms): 47 to 816 s each on 16 vCPUs (AMD EPYC, Intel Xeon).", "r²SCAN+rVV10 single point of a slab in our DFT code, 3 runs (16 to 46 atoms): 26 to 381 s each on 16 vCPUs (AMD EPYC, Intel Xeon)."]}